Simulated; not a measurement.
{"formula": "C16H12O2S", "space_group": "P-1", "property": "spin–orbit splittings at the band edges", "method": {"name": "r²SCAN with spin–orbit coupling", "program": "dft", "known_error": "In our tests on 11 semiconductors with no atom heavier than tellurium, r²SCAN's split-off energies were typically 5% under the measured ones (in Carrier and Wei, arXiv:cond-mat/0403409), while its gaps are usually too narrow, and its spin splittings have had only one test against measurement (Sakano et al., arXiv:1205.3005)."}, "notes": ["The bands, and so the gap, were made self-consistent with spin–orbit coupling, with no atom moved.", "The crystal has an inversion, which with time reversal keeps every level twofold, so no band's spins are split.", "Coordinates of k are in the reciprocal axes of the conventional cell.", "The remaining notes are on the crystal's structure and ground state.", "In a crystal of molecules, the gap in r²SCAN+rVV10 was typically 35 to 45% narrower than by G₀W₀ in our tests."], "values": {"r²SCAN_gap_without_the_coupling_eV": 2.82, "r²SCAN_gap_with_the_coupling_eV": 2.82, "valence_top_at": "zone-boundary point k = (0, 0, 0.5)", "conduction_bottom_at": "zone-boundary point k = (0.5, 0.5, 0)", "valence_spin_splitting_meV": 0, "valence_spin_splitting_coefficient_α_eV_Å": 0, "conduction_spin_splitting_meV": 0, "conduction_spin_splitting_coefficient_α_eV_Å": 0}, "structure": {"cell": {"a": 7.509, "b": 9.372, "c": 9.352, "alpha": 86.83, "beta": 75.39, "gamma": 70.28}, "sites": [["C", "2i", 0.0133, 0.0715, 0.2965], ["C", "2i", 0.0588, 0.2642, 0.4907], ["C", "2i", 0.1171, 0.6973, 0.5501], ["C", "2i", 0.137, 0.7945, 0.6477], ["C", "2i", 0.1868, 0.0341, 0.3395], ["C", "2i", 0.2092, 0.1305, 0.4363], ["C", "2i", 0.2052, 0.5447, 0.157], ["C", "2i", 0.2176, 0.6876, 0.1449], ["C", "2i", 0.2317, 0.3061, 0.0455], ["C", "2i", 0.2415, 0.4542, 0.0304], ["C", "2i", 0.2646, 0.7466, 1.0048], ["C", "2i", 0.2712, 0.2154, 0.9235], ["C", "2i", 0.2935, 0.5107, 0.886], ["C", "2i", 0.3019, 0.6607, 0.8788], ["C", "2i", 0.3237, 0.2702, 0.7815], ["C", "2i", 0.3357, 0.4135, 0.7624], ["H", "2i", -0.0087, -0.0018, 0.2219], ["H", "2i", 0.0789, 0.3382, 0.5658], ["H", "2i", 0.1712, 0.4964, 0.2644], ["H", "2i", 0.1923, 0.7545, 0.2432], ["H", "2i", 0.1944, 0.2656, 0.1561], ["H", "2i", 0.2373, 0.5954, 0.505], ["H", "2i", 0.2757, 0.8591, 0.994], ["H", "2i", 0.2647, 0.1015, 0.9345], ["H", "2i", 0.3058, 0.9307, 0.2969], ["H", "2i", 0.3458, 0.1016, 0.4679], ["H", "2i", 0.3572, 0.1973, 0.6854], ["H", "2i", 0.3835, 0.4492, 0.6519], ["O", "2i", 0.3715, 0.8933, 0.7422], ["O", "2i", 0.4883, 0.3544, 0.3978], ["S", "2i", 0.3534, 0.7506, 0.7088]], "relaxed_in": "r²SCAN+rVV10", "starting_structure": "a measured one from the Crystallography Open Database"}, "ground_state": {"method": "r²SCAN+rVV10", "program": "dft", "energy_above_hull_meV_per_atom": 203, "magnetic_order": "none"}, "notes_on_the_results": {"notes": ["Without the coupling, neither edge is a threefold level that lies clear of the other bands, so no split-off energy is given.", "The remaining notes are on the crystal's structure and ground state.", "Its volume ends 7% smaller than in the measured structure from which it began. The calculation leaves out thermal and zero-point expansion."]}, "run_times": {"this_property": ["r²SCAN single point, 2 runs (62 atoms): 17 s (18 k-points) and 28 s (75 k-points) on 16 vCPUs (Intel Xeon).", "r²SCAN single point with band energies, 3 runs (62 atoms, 18 k-points): from 8 s (bands at 30 k-points) to 33 s (bands at 78 k-points) on 16 vCPUs, summing to 51 s.", "r²SCAN+SOC single point with band energies (62 atoms, 18 k-points, with a search for the band edges over many further k-points): 30 s on 16 vCPUs (Intel Xeon).", "Together these used 34 vCPU-minutes."]}}